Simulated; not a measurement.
{"formula": "Bi2CdS4", "space_group": "C2/m", "property": "spin–orbit splittings at the band edges", "method": {"name": "r²SCAN with spin–orbit coupling", "program": "dft", "known_error": "In our tests on 11 semiconductors with no atom heavier than tellurium, r²SCAN's split-off energies were typically 5% under the measured ones (in Carrier and Wei, arXiv:cond-mat/0403409), while its gaps are usually too narrow, and its spin splittings have had only one test against measurement (Sakano et al., arXiv:1205.3005)."}, "notes": ["The bands, and so the gap, were made self-consistent with spin–orbit coupling, with no atom moved.", "The crystal has an inversion, which with time reversal keeps every level twofold, so no band's spins are split.", "Coordinates of k are in the reciprocal axes of the conventional cell.", "The remaining notes are on the crystal's structure and ground state.", "Without spin–orbit coupling, the gap in r²SCAN+rVV10 of a compound of Pb, Bi or Po can be far wider than the real one, as it is in PbTe and Bi₂Te₃.", "With spin–orbit coupling a gap in r²SCAN+rVV10 is usually too narrow, so it needn't be nearer the real one than the gap without."], "structure": {"cell": {"a": 13.032, "b": 3.976, "c": 14.695, "beta": 116.31}, "sites": [["Bi", "4i", 0.2157, 0, 0.3683], ["Bi", "4i", 0.3485, 0, 0.1414], ["Cd", "2a", 0, 0, 0], ["Cd", "2c", 0, 0, 0.5], ["S", "4i", 0.0054, 0, 0.1762], ["S", "4i", 0.1761, 0, 0.6828], ["S", "4i", 0.3348, 0, 0.9573], ["S", "4i", 0.3933, 0, 0.5565]], "relaxed_in": "r²SCAN+rVV10", "starting_structure": "a calculated one from the Open Quantum Materials Database"}, "values": {"r²SCAN_gap_without_the_coupling_eV": 1.65, "r²SCAN_gap_with_the_coupling_eV": 1.19, "valence_top_at": "near k = (0.01, 0.19, 0.01)", "conduction_bottom_at": "near k = (0.71, 0, 0.02)", "valence_spin_splitting_meV": 0, "valence_spin_splitting_coefficient_α_eV_Å": 0, "conduction_spin_splitting_meV": 0, "conduction_spin_splitting_coefficient_α_eV_Å": 0}, "ground_state": {"method": "r²SCAN+rVV10", "program": "dft", "energy_above_hull_meV_per_atom": 0, "magnetic_order": "none"}, "notes_on_the_results": {"notes": ["Without the coupling, neither edge is a threefold level that lies clear of the other bands, so no split-off energy is given."]}, "run_times": {"this_property": ["r²SCAN single point (14 atoms, 36 k-points): 8 s on 4 vCPUs (AMD EPYC).", "r²SCAN single point (14 atoms, 144 k-points): 6 s on 16 vCPUs (AMD EPYC).", "r²SCAN single point with band energies, 2 runs (14 atoms, 36 k-points): 6 s (bands at 49 k-points) and 9 s (bands at 100 k-points) on 16 vCPUs (AMD EPYC).", "r²SCAN single point with band energies (14 atoms, 36 k-points, bands at 30 k-points): 10 s on 4 vCPUs (AMD EPYC).", "r²SCAN+SOC single point with band energies (14 atoms, 36 k-points, with a search for the band edges over many further k-points): 12 s on 16 vCPUs (AMD EPYC).", "Together these used 10 vCPU-minutes."]}}